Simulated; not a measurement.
{"formula": "CdGeN2", "space_group": "Pna2_1", "property": "point defect", "of": {"defect": "Sb on Ge's site"}, "method": {"name": "r²SCAN supercell at one k-point, searched from several starting structures in PBEsol, relaxed in VASP, given its energies by single points in our DFT code, corrected for its size, and set against HSE06's band edges", "program": "VASP 6.6.1 for the supercells' structures, with our DFT code for their energies, our DFT code for the band edges and the permittivity, and pydefect 0.10.1 for the correction", "known_error": "Twenty donors' levels were 0.15 eV from measured ones on average, but the seven deeper than 0.1 eV were 0.4 off and the worst 1.4; formation energies were 0.5 eV off for Schottky and Frenkel pairs, nearly all in halides, and a like calculation of neutral oxygen vacancies was 0.8 eV off. All those tests but the oxygen vacancies' had VASP's energies for the supercells, and not our DFT code's. The cells weren't relaxed again in our DFT code, which would usually change the energies only slightly."}, "notes": ["Charges from +1 to −1 were calculated, in a supercell of 64 atoms whose images lie 10.4 Å apart. There, at one mean-value k-point, away from Γ, VASP relaxed eight defect structures with PBEsol, and then, with r²SCAN, the best at each charge that the defect held. A relaxation stops, often at its first step in the second functional, once it is predicted to gain under 4 meV more in the first or 8 meV in the second, and that gain is counted. One that runs out of steps may have up to 50 meV left. The size correction (after Kumagai and Oba) uses a static permittivity of 10.8 to 11.9 by axis.", "Only the nearest neighbours are listed, so longer bonds may be left out.", "The remaining notes are on the crystal's structure and ground state.", "The gap in r²SCAN is typically 20 to 30% too narrow, by our tests."], "caution": "Some of these results are doubtful; see the notes after them.", "values": {"host_band_gap_eV": 2.27, "stable_charges": [1, 0], "further_charges_may_be_stable": true, "transition_levels": [{"charges": "+1/0", "above_valence_band_eV": 2.25, "below_conduction_band_eV": 0.02, "kind": "shallow donor"}], "formation_energy_with_fermi_level_at_valence_band_top_eV": {"+1": -0.12, "0": 2.13}, "formation_energy_with_fermi_level_in_mid_gap_eV": 1.01, "growth_for_these_energies": {"chemical_potentials_from_elements_at_0_K_eV": {"Sb": -0.22, "Ge": -0.3}, "in_equilibrium_with": ["elemental Cd", "solid Ge₃N₄ from the Materials Project", "solid Cd₃Sb₂ (structure by analogy)"]}}, "structure": {"cell": {"a": 5.613, "b": 6.891, "c": 5.425}, "sites": [["Cd", "4a", 0.0789, 0.1236, 0], ["Ge", "4a", 0.0662, 0.6254, 0.0033], ["N", "4a", 0.0475, 0.5928, 0.3435], ["N", "4a", 0.1143, 0.1576, 0.4151]], "relaxed_in": "r²SCAN", "starting_structure": "a calculated one from the Materials Project"}, "ground_state": {"method": "r²SCAN", "program": "our DFT code", "energy_above_hull_meV_per_atom": 0, "magnetic_order": "none"}, "notes_on_the_results": {"notes": ["Aligned by the mean electrostatic potential, HSE06's valence-band top lies 0.56 eV below r²SCAN's, and its conduction-band bottom 0.22 eV above r²SCAN's, whose gap is 1.48 eV with the supercell's settings. Unless it is said below, a deep level stays put while those edges move, so its depth changes by that edge's shift.", "The formation energies and levels are from single points in our DFT code with r²SCAN, at the same k-point, on the structures that VASP relaxed: the perfect cell's and the defect's at a charge of +1. The elements' energies are our DFT code's too, as the chemical potentials are. The structures, the spins, the orbitals that decide which states count and the band masses are VASP's. So are r²SCAN's own gap and band edges above.", "The level (+1/0) is shallow: no deeper state of its electron was found by a search that began in PBEsol, and a hydrogen-like model with a calculated band mass of 0.17 free-electron masses binds it by roughly 0.018 eV.", "At a charge of +1, it has 4 N at 1.98 Å, where Ge had 4 N at 1.86 Å.", "By these energies the crystal can't form from N₂ at 1000 K and 1 bar (−1.03 eV for N), so the growth that needs the least of that gas is taken, whether or not it is the best.", "At a charge of −1 the extra electrons spread widely from each of the search's usual starting structures that settled in PBEsol, whose conduction band lies too low. So three distorted starting structures were relaxed again at a k-point where that band lies 0.87 eV higher. None gave a settled structure with those electrons localised in the gap. A DX centre isn't ruled out.", "With the Fermi level less than 0.12 eV above the valence-band top its energy is below zero, so it would form until it had pushed the Fermi level back."]}, "run_times": {"this_property": ["Our DFT code, r²SCAN single point, 3 runs: from 8 s (16 atoms, 48 k-points) to 35 s (64 atoms, 1 k-point, charged cell) on 4 vCPUs (Intel Xeon), summing to 66 s.", "Our DFT code, HSE06 single point with band energies (16 atoms, 90 k-points, bands at 1 k-point): 1.9 min on 16 vCPUs (AMD EPYC).", "Our DFT code, r²SCAN single point with band energies (16 atoms, 108 k-points, bands at 4 k-points): 14 s on 4 vCPUs (AMD EPYC 9R45).", "Our DFT code, r²SCAN DFPT Γ-point phonons, permittivity and Born charges with their ground state (16 atoms, 120 k-points, further k-points of its own for the field's response): 9 s on one H100 GPU.", "pydefect, finite-size charge corrections, 7 runs: 2 to 6 s each on 4 vCPUs (AMD EPYC), summing to 24 s.", "Its runs, timed or not, include those on the perfect crystal, and any on an element, but not those behind its hull of competing phases."]}}